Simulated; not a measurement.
{"formula": "La4GeSbTe2", "space_group": "P2/m", "property": "electric field gradients and quadrupole couplings", "method": {"name": "r²SCAN+rVV10", "program": "dft", "known_error": "In our tests on 74 crystals, 83 quadrupole couplings of various elements lay typically 10% from the measured ones, and within 25% four times in five, though small ones can be far off."}, "notes": ["The gradients are for atoms at rest. Vzz is the tensor's principal value of largest size. A coupling is the size of eQVzz/h, for the isotope's tabulated quadrupole moment Q (Stone, IAEA, INDC(NDS)-0833, 2021). A site's number counts its element's sites in the structure's order.", "Spin–orbit coupling is left out, which can move the gradients at and beside Sb and Te. In our tests it moved some heavy elements' by next to nothing, and Bi's in Bi₂Se₃ by over half."], "caution": "Some of these results are doubtful; see the notes after them.", "values": {"sites": {"La1": {"Vzz_1e21_V_per_m2": -0.95, "asymmetry": 0.35, "isotope": "139La", "quadrupole_coupling_size_MHz": 4.73, "highest_NQR_line_MHz": 1.0}, "La2": {"Vzz_1e21_V_per_m2": 0.99, "asymmetry": 0.52, "isotope": "139La", "quadrupole_coupling_size_MHz": 4.91, "highest_NQR_line_MHz": 1.02}, "Ge": {"Vzz_1e21_V_per_m2": 1.02, "asymmetry": 0.57, "isotope": "73Ge", "quadrupole_coupling_size_MHz": 4.83, "highest_NQR_line_MHz": 0.784}, "Sb": {"Vzz_1e21_V_per_m2": 2.07, "asymmetry": 0.61, "Vzz_axis": "at 53° to its shortest bond (to La)", "isotope": "121Sb", "quadrupole_coupling_size_MHz": 27.1, "highest_NQR_line_MHz": 7.66}, "Te1": {"Vzz_1e21_V_per_m2": -1.62, "asymmetry": 0.67}, "Te2": {"Vzz_1e21_V_per_m2": 2.1, "asymmetry": 0.69}}}, "structure": {"cell": {"a": 7.888, "b": 4.538, "c": 7.914, "beta": 109.27}, "sites": [["La", "2m", 0.2447, 0, 0.7654], ["La", "2n", 0.2339, 0.5, 0.2294], ["Ge", "1a", 0, 0, 0], ["Sb", "1e", 0.5, 0.5, 0], ["Te", "1f", 0, 0.5, 0.5], ["Te", "1g", 0.5, 0, 0.5]], "relaxed_in": "r²SCAN+rVV10", "starting_structure": "a calculated one from the Alexandria database"}, "ground_state": {"method": "r²SCAN+rVV10", "program": "dft", "energy_above_hull_meV_per_atom": 5, "magnetic_order": "none"}, "notes_on_the_results": {"notes": ["By Löwdin's projections, Sb's p orbital along the axis of Vzz holds 1.31 electrons, and the two across it 1.29 each on average. These counts move charge from anions to cations, so they compare only between sites with like neighbours, and to about 0.03 electron. In our tests an imbalance of under 0.2 electron followed the gradient poorly.", "At La1, La2, Ge, Te1 and Te2, a coarser mesh of k-points may change the gradient by up to a quarter, or by 0.04 × 10²¹ V/m² where it is small."]}, "run_times": {"this_property": ["r²SCAN+rVV10 single point with electric field gradients, 2 runs (8 atoms): 24 s (686 k-points) and 42 s (1,458 k-points) on 16 vCPUs (AMD EPYC).", "r²SCAN+rVV10 single point (8 atoms, 336 k-points): 22 s on 16 vCPUs (AMD EPYC).", "Together these used 23 vCPU-minutes."]}}